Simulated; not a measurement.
{"material": "amorphous Al₀.₅Sc₀.₅O₀.₉₁N₀.₃₉ on 4H-SiC", "family": "amorphous insulators on GaN and silicon carbide", "design": {"channel": "4H-SiC", "host": "Al", "guest": "Sc", "share": 0.5, "nitrogen": 0.3}, "what": "one periodic stack of amorphous Al₀.₅Sc₀.₅O₀.₉₁N₀.₃₉ and 4H-SiC(0001), with two interfaces", "formula": "Al24Sc24C120H24N22O51Si120", "method": "Quenched from the melt with the learned potential PET-MAD, and partly relaxed in r²SCAN with the channel's inner planes held. The barriers use this stack's line-up, HSE06 edges for the channel, and dielectric-dependent PBE0 edges for the vibrating glass. The channel is two mirrored halves, whose backs are capped with hydrogen and face each other across a gap.", "check_against_measurements": {"summary": "Barriers for holes were compared with 18 photoemission values from three groups, mostly of simple oxides on GaN. A change of insulator within one group's values was 0.63 eV off, against 1.03 eV for predicting no change, but among the metal oxides alone it was hardly better than predicting no change. Barriers for electrons failed the same check (1.6 eV off, no better than no change), and oxynitrides, the interface's own dipole and the other properties are unchecked.", "properties": {"barrier for holes": {"bar": "missed, with an error in a change of 0.63 eV, where 0.5 was allowed and predicting no change gives 1.03", "least_change_taken_as_resolved": "0.65 eV"}}, "failed": {"barrier for electrons": "an error in a change of 1.63 eV, against a bar of 0.50 and 1.60 for predicting no change"}}, "known_limit": "Against 12 measured cases on GaN and SiC, ten of this method's conduction edges were within about 0.8 eV, as often high as low. MgO's was about 3 eV too low, and that of an oxide of Al and Ti 1.5 eV too high. So a change in the barrier for electrons between insulators was no better than predicting none.", "caveats": ["By our own rule, a cell is partly crystallised if its cations' strongest Bragg peak is over half a perfect crystal's. Glassy ones have 0.15 to 0.4 of it, and some lie between.", "The hybrid's gaps of these glasses can miss those of real films by about 2 eV either way. Silica's is 9.9 eV against a measured 8.9 (Afanas'ev and Stesmans, 2000), and MgO's barriers on GaN are 2.3 eV for holes and 0.1 for electrons, against a measured 1.2 and 2.8 (Supardan and colleagues, 2019)."], "against_photoemission": "This very pair wasn't compared. In the check's Al₂O₃ on 4H-SiC, the insulator's conduction edge over the channel's valence edge is 0.82 eV below one group's measured value, and the barrier for holes is 0.71 eV above one group's measured value. In the check's Al₂Hf₂O₇ on 4H-SiC, the insulator's conduction edge over the channel's valence edge is 0.24 eV below one group's measured value, and the barrier for holes is 1.01 eV above one group's measured value. Nitrogen moves the valence edge, and this design may miss by another amount.", "quench_ps": 13.8, "partly_crystallised": false, "strongest_bragg_peak_of_the_cations": 0.459, "barriers_ev": {"electrons": 0.988, "holes": 0.765}, "r2scan_gap_at_one_k_point_ev": 2.097, "largest_force_left_ev_angstrom": 0.107, "structure_from_learned_potential": {"lattice_angstrom": [[9.228, 5.328, 0.0], [-9.228, 5.328, 0.0], [0.0, 0.0, 44.639]], "sites_fractional": [["Si", 0.0018, 0.4984, 0.6125], ["Si", 0.1691, 0.8363, 0.6146], ["Si", 0.0041, 0.0007, 0.6144], ["Si", 0.1668, 0.3338, 0.6156], ["Si", 0.3351, 0.6655, 0.6142], ["Si", 0.3363, 0.1697, 0.614], ["Si", 0.4981, 0.5013, 0.6131], ["Si", 0.669, 0.8369, 0.6127], ["Si", 0.5023, 0.0012, 0.6133], ["Si", 0.6596, 0.3295, 0.6122], ["Si", 0.8357, 0.6726, 0.6122], ["Si", 0.837, 0.1717, 0.6152], ["C", 0.1685, 0.6681, 0.6003], ["C", 0.336, 0.0027, 0.6003], ["C", 0.169, 0.169, 0.6007], ["C", 0.3318, 0.499, 0.5999], ["C", 0.5001, 0.8336, 0.5997], ["C", 0.4982, 0.3353, 0.5988], ["C", 0.6661, 0.668, 0.5997], ["C", 0.8372, 0.003, 0.6002], ["C", 0.6674, 0.1674, 0.5995], ["C", 0.8322, 0.4997, 0.6007], ["C", 0.0031, 0.8353, 0.5992], ["C", 0.0029, 0.334, 0.5997], ["Si", 0.1672, 0.667, 0.5577], ["Si", 0.3337, 0.0006, 0.5577], ["Si", 0.167, 0.1673, 0.5579], ["Si", 0.3324, 0.4993, 0.5575], ["Si", 0.4997, 0.8334, 0.5574], ["Si", 0.4991, 0.3333, 0.5569], ["Si", 0.6664, 0.667, 0.5572], ["Si", 0.8343, 0.0008, 0.5578], ["Si", 0.6667, 0.1665, 0.5574], ["Si", 0.8332, 0.4998, 0.5574], ["Si", 0.0007, 0.834, 0.5572], ["Si", 0.0008, 0.3331, 0.5575], ["C", 0.1667, 0.5, 0.5435], ["C", 0.3333, 0.8333, 0.5435], ["C", 0.1667, 1.0, 0.5435], ["C", 0.3333, 0.3333, 0.5435], ["C", 0.5, 0.6667, 0.5435], ["C", 0.5, 0.1667, 0.5435], ["C", 0.6667, 0.5, 0.5435], ["C", 0.8333, 0.8333, 0.5435], ["C", 0.6667, 1.0, 0.5435], ["C", 0.8333, 0.3333, 0.5435], ["C", 0.0, 0.6667, 0.5435], ["C", 0.0, 0.1667, 0.5435], ["Si", 0.1667, 0.5, 0.5011], ["Si", 0.3333, 0.8333, 0.5011], ["Si", 0.1667, 1.0, 0.5011], ["Si", 0.3333, 0.3333, 0.5011], ["Si", 0.5, 0.6667, 0.5011], ["Si", 0.5, 0.1667, 0.5011], ["Si", 0.6667, 0.5, 0.5011], ["Si", 0.8333, 0.8333, 0.5011], ["Si", 0.6667, 1.0, 0.5011], ["Si", 0.8333, 0.3333, 0.5011], ["Si", 0.0, 0.6667, 0.5011], ["Si", 0.0, 0.1667, 0.5011], ["C", 0.1667, 0.6667, 0.487], ["C", 0.3333, 0.0, 0.487], ["C", 0.1667, 0.1667, 0.487], ["C", 0.3333, 0.5, 0.487], ["C", 0.5, 0.8333, 0.487], ["C", 0.5, 0.3333, 0.487], ["C", 0.6667, 0.6667, 0.487], ["C", 0.8333, 0.0, 0.487], ["C", 0.6667, 0.1667, 0.487], ["C", 0.8333, 0.5, 0.487], ["C", 0.0, 0.8333, 0.487], ["C", 0.0, 0.3333, 0.487], ["Si", 0.1667, 0.6667, 0.4447], ["Si", 0.3333, 0.0, 0.4447], ["Si", 0.1667, 0.1667, 0.4447], ["Si", 0.3333, 0.5, 0.4447], ["Si", 0.5, 0.8333, 0.4447], ["Si", 0.5, 0.3333, 0.4447], ["Si", 0.6667, 0.6667, 0.4447], ["Si", 0.8333, 0.0, 0.4447], ["Si", 0.6667, 0.1667, 0.4447], ["Si", 0.8333, 0.5, 0.4447], ["Si", 0.0, 0.8333, 0.4447], ["Si", 0.0, 0.3333, 0.4447], ["C", 1.0, 0.5, 0.4307], ["C", 0.1667, 0.8333, 0.4307], ["C", 0.0, 0.0, 0.4307], ["C", 0.1667, 0.3333, 0.4307], ["C", 0.3333, 0.6667, 0.4307], ["C", 0.3333, 0.1667, 0.4307], ["C", 0.5, 0.5, 0.4307], ["C", 0.6667, 0.8333, 0.4307], ["C", 0.5, 1.0, 0.4307], ["C", 0.6667, 0.3333, 0.4307], ["C", 0.8333, 0.6667, 0.4307], ["C", 0.8333, 0.1667, 0.4307], ["Si", 1.0, 0.5, 0.3883], ["Si", 0.1667, 0.8333, 0.3883], ["Si", 0.0, 0.0, 0.3883], ["Si", 0.1667, 0.3333, 0.3883], ["Si", 0.3333, 0.6667, 0.3883], ["Si", 0.3333, 0.1667, 0.3883], ["Si", 0.5, 0.5, 0.3883], ["Si", 0.6667, 0.8333, 0.3883], ["Si", 0.5, 1.0, 0.3883], ["Si", 0.6667, 0.3333, 0.3883], ["Si", 0.8333, 0.6667, 0.3883], ["Si", 0.8333, 0.1667, 0.3883], ["C", 0.1667, 0.6667, 0.3742], ["C", 0.3333, 0.0, 0.3742], ["C", 0.1667, 0.1667, 0.3742], ["C", 0.3333, 0.5, 0.3742], ["C", 0.5, 0.8333, 0.3742], ["C", 0.5, 0.3333, 0.3742], ["C", 0.6667, 0.6667, 0.3742], ["C", 0.8333, 0.0, 0.3742], ["C", 0.6667, 0.1667, 0.3742], ["C", 0.8333, 0.5, 0.3742], ["C", 0.0, 0.8333, 0.3742], ["C", 0.0, 0.3333, 0.3742], ["H", 0.1667, 0.6667, 0.3502], ["H", 0.3333, 0.0, 0.3502], ["H", 0.1667, 0.1667, 0.3502], ["H", 0.3333, 0.5, 0.3502], ["H", 0.5, 0.8333, 0.3502], ["H", 0.5, 0.3333, 0.3502], ["H", 0.6667, 0.6667, 0.3502], ["H", 0.8333, 0.0, 0.3502], ["H", 0.6667, 0.1667, 0.3502], ["H", 0.8333, 0.5, 0.3502], ["H", 0.0, 0.8333, 0.3502], ["H", 0.0, 0.3333, 0.3502], ["Si", 0.0015, 0.5065, 0.0018], ["Si", 0.1633, 0.8367, 0.0024], ["Si", 0.9964, 0.0021, 0.001], ["Si", 0.166, 0.3379, 0.0], ["Si", 0.3328, 0.6712, 0.9982], ["Si", 0.3318, 0.1694, 0.9985], ["Si", 0.5, 0.506, 0.9974], ["Si", 0.6658, 0.8394, 0.9972], ["Si", 0.5022, 0.0048, 0.9995], ["Si", 0.6718, 0.3383, 0.9979], ["Si", 0.8301, 0.6673, 0.9997], ["Si", 0.8302, 0.1669, 0.0006], ["C", 0.1676, 0.6706, 0.0146], ["C", 0.3339, 0.0041, 0.0135], ["C", 0.1658, 0.1699, 0.0138], ["C", 0.3332, 0.5036, 0.0128], ["C", 0.4998, 0.8365, 0.0132], ["C", 0.5022, 0.3373, 0.0111], ["C", 0.6646, 0.6707, 0.0129], ["C", 0.831, 0.0023, 0.014], ["C", 0.6666, 0.1713, 0.0138], ["C", 0.8328, 0.5026, 0.0142], ["C", 0.9961, 0.8355, 0.0147], ["C", 0.9988, 0.336, 0.0138], ["Si", 0.1672, 0.6672, 0.0568], ["Si", 0.3339, 0.0011, 0.0562], ["Si", 0.1667, 0.1673, 0.0563], ["Si", 0.3339, 0.5009, 0.0558], ["Si", 0.5002, 0.8336, 0.0558], ["Si", 0.5008, 0.3343, 0.0553], ["Si", 0.6659, 0.6674, 0.0556], ["Si", 0.8323, 0.9999, 0.0564], ["Si", 0.6665, 0.1676, 0.0563], ["Si", 0.8327, 0.5002, 0.0565], ["Si", 0.9988, 0.8335, 0.0568], ["Si", 0.9998, 0.3335, 0.0565], ["C", 0.1667, 0.5, 0.0704], ["C", 0.3333, 0.8333, 0.0704], ["C", 0.1667, 1.0, 0.0704], ["C", 0.3333, 0.3333, 0.0704], ["C", 0.5, 0.6667, 0.0704], ["C", 0.5, 0.1667, 0.0704], ["C", 0.6667, 0.5, 0.0704], ["C", 0.8333, 0.8333, 0.0704], ["C", 0.6667, 1.0, 0.0704], ["C", 0.8333, 0.3333, 0.0704], ["C", 0.0, 0.6667, 0.0704], ["C", 0.0, 0.1667, 0.0704], ["Si", 0.1667, 0.5, 0.1128], ["Si", 0.3333, 0.8333, 0.1128], ["Si", 0.1667, 1.0, 0.1128], ["Si", 0.3333, 0.3333, 0.1128], ["Si", 0.5, 0.6667, 0.1128], ["Si", 0.5, 0.1667, 0.1128], ["Si", 0.6667, 0.5, 0.1128], ["Si", 0.8333, 0.8333, 0.1128], ["Si", 0.6667, 1.0, 0.1128], ["Si", 0.8333, 0.3333, 0.1128], ["Si", 0.0, 0.6667, 0.1128], ["Si", 0.0, 0.1667, 0.1128], ["C", 0.1667, 0.6667, 0.1269], ["C", 0.3333, 0.0, 0.1269], ["C", 0.1667, 0.1667, 0.1269], ["C", 0.3333, 0.5, 0.1269], ["C", 0.5, 0.8333, 0.1269], ["C", 0.5, 0.3333, 0.1269], ["C", 0.6667, 0.6667, 0.1269], ["C", 0.8333, 0.0, 0.1269], ["C", 0.6667, 0.1667, 0.1269], ["C", 0.8333, 0.5, 0.1269], ["C", 0.0, 0.8333, 0.1269], ["C", 0.0, 0.3333, 0.1269], ["Si", 0.1667, 0.6667, 0.1692], ["Si", 0.3333, 0.0, 0.1692], ["Si", 0.1667, 0.1667, 0.1692], ["Si", 0.3333, 0.5, 0.1692], ["Si", 0.5, 0.8333, 0.1692], ["Si", 0.5, 0.3333, 0.1692], ["Si", 0.6667, 0.6667, 0.1692], ["Si", 0.8333, 0.0, 0.1692], ["Si", 0.6667, 0.1667, 0.1692], ["Si", 0.8333, 0.5, 0.1692], ["Si", 0.0, 0.8333, 0.1692], ["Si", 0.0, 0.3333, 0.1692], ["C", 1.0, 0.5, 0.1832], ["C", 0.1667, 0.8333, 0.1832], ["C", 0.0, 0.0, 0.1832], ["C", 0.1667, 0.3333, 0.1832], ["C", 0.3333, 0.6667, 0.1832], ["C", 0.3333, 0.1667, 0.1832], ["C", 0.5, 0.5, 0.1832], ["C", 0.6667, 0.8333, 0.1832], ["C", 0.5, 1.0, 0.1832], ["C", 0.6667, 0.3333, 0.1832], ["C", 0.8333, 0.6667, 0.1832], ["C", 0.8333, 0.1667, 0.1832], ["Si", 1.0, 0.5, 0.2256], ["Si", 0.1667, 0.8333, 0.2256], ["Si", 0.0, 0.0, 0.2256], ["Si", 0.1667, 0.3333, 0.2256], ["Si", 0.3333, 0.6667, 0.2256], ["Si", 0.3333, 0.1667, 0.2256], ["Si", 0.5, 0.5, 0.2256], ["Si", 0.6667, 0.8333, 0.2256], ["Si", 0.5, 1.0, 0.2256], ["Si", 0.6667, 0.3333, 0.2256], ["Si", 0.8333, 0.6667, 0.2256], ["Si", 0.8333, 0.1667, 0.2256], ["C", 0.1667, 0.6667, 0.2397], ["C", 0.3333, 0.0, 0.2397], ["C", 0.1667, 0.1667, 0.2397], ["C", 0.3333, 0.5, 0.2397], ["C", 0.5, 0.8333, 0.2397], ["C", 0.5, 0.3333, 0.2397], ["C", 0.6667, 0.6667, 0.2397], ["C", 0.8333, 0.0, 0.2397], ["C", 0.6667, 0.1667, 0.2397], ["C", 0.8333, 0.5, 0.2397], ["C", 0.0, 0.8333, 0.2397], ["C", 0.0, 0.3333, 0.2397], ["H", 0.1667, 0.6667, 0.2637], ["H", 0.3333, 0.0, 0.2637], ["H", 0.1667, 0.1667, 0.2637], ["H", 0.3333, 0.5, 0.2637], ["H", 0.5, 0.8333, 0.2637], ["H", 0.5, 0.3333, 0.2637], ["H", 0.6667, 0.6667, 0.2637], ["H", 0.8333, 0.0, 0.2637], ["H", 0.6667, 0.1667, 0.2637], ["H", 0.8333, 0.5, 0.2637], ["H", 0.0, 0.8333, 0.2637], ["H", 0.0, 0.3333, 0.2637], ["Al", 0.1214, 0.8504, 0.8948], ["Sc", 0.0894, 0.8899, 0.7449], ["N", 0.2684, 0.0525, 0.7638], ["N", 0.1973, 0.0119, 0.7032], ["Al", 0.8187, 0.8173, 0.9415], ["Sc", 0.2664, 0.0384, 0.8222], ["O", 0.7836, 0.2432, 0.767], ["N", 0.8184, 0.7765, 0.8468], ["O", 0.2929, 0.9936, 0.9096], ["Al", 0.4535, 0.0869, 0.772], ["N", 0.8472, 0.0909, 0.8121], ["Sc", 0.4986, 0.6822, 0.9306], ["O", 0.4754, 0.2002, 0.8034], ["N", 0.9641, 0.3418, 0.9143], ["N", 0.9667, 0.8372, 0.9129], ["Sc", 0.8973, 0.3658, 0.8038], ["O", 0.306, 0.3422, 0.8204], ["O", 0.9995, 0.5043, 0.964], ["Sc", 0.6953, 0.7129, 0.6825], ["O", 0.3271, 0.8119, 0.7086], ["Al", 0.4984, 0.3556, 0.6717], ["O", 0.5025, 0.3318, 0.9046], ["O", 0.1665, 0.1858, 0.9094], ["O", 0.8215, 0.1725, 0.9633], ["O", 0.7613, 0.9496, 0.7541], ["N", 0.7696, 0.5053, 0.7526], ["O", 0.1619, 0.8575, 0.8574], ["O", 0.3318, 0.6516, 0.6508], ["O", 0.9281, 0.8119, 0.7765], ["Al", 0.3341, 0.1637, 0.7297], ["O", 0.1647, 0.3305, 0.6532], ["O", 0.839, 0.6829, 0.6491], ["O", 0.998, 0.4905, 0.6498], ["N", 0.8814, 0.8485, 0.7041], ["Al", 0.7958, 0.5971, 0.8444], ["N", 0.8319, 0.6657, 0.9613], ["N", 0.173, 0.8419, 0.6528], ["O", 0.4793, 0.8619, 0.91], ["O", 0.6591, 0.494, 0.6929], ["Sc", 0.3318, 0.8574, 0.9414], ["O", 0.141, 0.5888, 0.857], ["O", 0.0205, 0.2695, 0.8616], ["Al", 0.731, 0.0612, 0.7793], ["O", 0.3517, 0.6656, 0.7599], ["N", 0.6775, 0.8547, 0.9586], ["Al", 0.9975, 0.192, 0.8975], ["O", 0.1226, 0.6982, 0.9158], ["Sc", 0.7569, 0.0926, 0.8539], ["Sc", 0.3472, 0.5155, 0.6883], ["O", 0.3527, 0.1848, 0.6515], ["Sc", 0.9823, 0.3179, 0.6855], ["Al", 0.1227, 0.7118, 0.8324], ["Al", 0.1544, 0.1656, 0.9494], ["O", 0.8035, 0.5034, 0.8795], ["O", 0.9961, 0.1601, 0.7067], ["Al", 0.7176, 0.3189, 0.741], ["O", 0.1592, 0.3286, 0.9623], ["O", 0.3101, 0.1672, 0.9619], ["O", 0.8415, 0.382, 0.7081], ["O", 0.4816, 0.4701, 0.7765], ["Sc", 0.6813, 0.0168, 0.9288], ["N", 0.4002, 0.6709, 0.8264], ["O", 0.5036, 0.5153, 0.9601], ["Al", 0.3115, 0.6009, 0.8616], ["Sc", 0.8815, 0.9055, 0.8108], ["N", 0.8319, 0.1749, 0.6528], ["Sc", 0.0857, 0.2313, 0.8227], ["Sc", 0.6452, 0.5015, 0.9308], ["N", 0.1628, 0.5135, 0.7053], ["N", 0.0708, 0.6789, 0.7518], ["Sc", 0.3233, 0.5212, 0.7936], ["O", 0.6368, 0.3311, 0.6491], ["N", 0.3704, 0.3244, 0.7049], ["Al", 0.4771, 0.3675, 0.8086], ["Al", 0.914, 0.6408, 0.7792], ["O", 0.9963, 0.0089, 0.9634], ["Sc", 0.1702, 0.6577, 0.6742], ["Al", 0.8459, 0.9884, 0.7184], ["Al", 0.8591, 0.3397, 0.9473], ["O", 0.9849, 0.6648, 0.6925], ["O", 0.541, 0.9699, 0.8415], ["Al", 0.0169, 0.8477, 0.6771], ["O", 0.6778, 0.9759, 0.7032], ["N", 0.3245, 0.6716, 0.9599], ["Al", 0.0021, 0.722, 0.9417], ["O", 0.5139, 0.0006, 0.6509], ["O", 0.7023, 0.3503, 0.96], ["Sc", 0.9495, 0.431, 0.8742], ["O", 0.4914, 0.4973, 0.6503], ["O", 0.6196, 0.4517, 0.8345], ["N", 0.8267, 0.0134, 0.8948], ["N", 0.9358, 0.5889, 0.8172], ["Sc", 0.1616, 0.1622, 0.6814], ["O", 0.3182, 0.5577, 0.8991], ["O", 0.6344, 0.1443, 0.8913], ["Sc", 0.5651, 0.5032, 0.7357], ["Al", 0.8181, 0.8279, 0.8855], ["Sc", 0.8173, 0.4928, 0.6689], ["Al", 0.6778, 0.0087, 0.6656], ["Sc", 0.6141, 0.3122, 0.8676], ["O", 0.2673, 0.8448, 0.8099], ["Al", 0.3323, 0.1767, 0.8992], ["O", 0.7915, 0.2973, 0.8437], ["O", 0.6686, 0.8461, 0.6496], ["Sc", 0.3403, 0.9722, 0.6803], ["Sc", 0.1665, 0.5123, 0.9327], ["Sc", 0.5323, 0.8299, 0.7368], ["O", 0.153, 0.8319, 0.9656], ["Al", 0.9266, 0.566, 0.7263], ["O", 0.527, 0.2013, 0.7366], ["O", 0.3857, 0.1447, 0.8619], ["N", 0.5296, 0.6527, 0.7129], ["O", 0.0875, 0.0443, 0.8213], ["Al", 0.2183, 0.6566, 0.736], ["N", 0.6738, 0.6879, 0.9109], ["O", 0.0958, 0.4011, 0.7983], ["N", 0.5295, 0.9646, 0.7763], ["Al", 0.4392, 0.8494, 0.8109], ["O", 0.5079, 0.0103, 0.9626], ["O", 0.0237, 0.9953, 0.6509], ["Sc", 0.4475, 0.9863, 0.8783]]}, "structure_after_r2scan": {"lattice_angstrom": [[9.228, 5.328, 0.0], [-9.228, 5.328, 0.0], [0.0, 0.0, 44.639]], "sites_fractional": [["Si", 0.0011, 0.4951, 0.6129], ["Si", 0.1679, 0.8323, 0.6152], ["Si", 0.0032, 0.9971, 0.6146], ["Si", 0.1663, 0.3306, 0.616], ["Si", 0.3347, 0.6623, 0.6145], ["Si", 0.3356, 0.1667, 0.6143], ["Si", 0.4977, 0.4983, 0.6135], ["Si", 0.6683, 0.8335, 0.613], ["Si", 0.5019, 0.9984, 0.6138], ["Si", 0.6588, 0.3266, 0.6125], ["Si", 0.8355, 0.6692, 0.6127], ["Si", 0.8355, 0.168, 0.6156], ["C", 0.1679, 0.665, 0.6005], ["C", 0.3351, 0.9995, 0.6008], ["C", 0.1681, 0.166, 0.601], ["C", 0.3318, 0.4964, 0.6002], ["C", 0.4997, 0.831, 0.6], ["C", 0.4976, 0.3327, 0.599], ["C", 0.6661, 0.6652, 0.6001], ["C", 0.8365, 1.0, 0.6004], ["C", 0.6666, 0.1649, 0.5997], ["C", 0.8318, 0.4971, 0.6008], ["C", 0.0021, 0.8322, 0.5994], ["C", 0.0022, 0.331, 0.6], ["Si", 0.1671, 0.6665, 0.5579], ["Si", 0.3336, 0.0, 0.5579], ["Si", 0.1669, 0.1668, 0.5581], ["Si", 0.3324, 0.4989, 0.5578], ["Si", 0.4996, 0.8329, 0.5576], ["Si", 0.4989, 0.3329, 0.5571], ["Si", 0.6664, 0.6666, 0.5574], ["Si", 0.8343, 0.0004, 0.558], ["Si", 0.6666, 0.1661, 0.5575], ["Si", 0.833, 0.4993, 0.5576], ["Si", 0.0006, 0.8334, 0.5574], ["Si", 0.0007, 0.3325, 0.5578], ["C", 0.1667, 0.5, 0.5435], ["C", 0.3333, 0.8333, 0.5435], ["C", 0.1667, 1.0, 0.5435], ["C", 0.3333, 0.3333, 0.5435], ["C", 0.5, 0.6667, 0.5435], ["C", 0.5, 0.1667, 0.5435], ["C", 0.6667, 0.5, 0.5435], ["C", 0.8333, 0.8333, 0.5435], ["C", 0.6667, 1.0, 0.5435], ["C", 0.8333, 0.3333, 0.5435], ["C", 0.0, 0.6667, 0.5435], ["C", 0.0, 0.1667, 0.5435], ["Si", 0.1667, 0.5, 0.5011], ["Si", 0.3333, 0.8333, 0.5011], ["Si", 0.1667, 1.0, 0.5011], ["Si", 0.3333, 0.3333, 0.5011], ["Si", 0.5, 0.6667, 0.5011], ["Si", 0.5, 0.1667, 0.5011], ["Si", 0.6667, 0.5, 0.5011], ["Si", 0.8333, 0.8333, 0.5011], ["Si", 0.6667, 1.0, 0.5011], ["Si", 0.8333, 0.3333, 0.5011], ["Si", 0.0, 0.6667, 0.5011], ["Si", 0.0, 0.1667, 0.5011], ["C", 0.1667, 0.6667, 0.487], ["C", 0.3333, 0.0, 0.487], ["C", 0.1667, 0.1667, 0.487], ["C", 0.3333, 0.5, 0.487], ["C", 0.5, 0.8333, 0.487], ["C", 0.5, 0.3333, 0.487], ["C", 0.6667, 0.6667, 0.487], ["C", 0.8333, 0.0, 0.487], ["C", 0.6667, 0.1667, 0.487], ["C", 0.8333, 0.5, 0.487], ["C", 0.0, 0.8333, 0.487], ["C", 0.0, 0.3333, 0.487], ["Si", 0.1667, 0.6667, 0.4447], ["Si", 0.3333, 0.0, 0.4447], ["Si", 0.1667, 0.1667, 0.4447], ["Si", 0.3333, 0.5, 0.4447], ["Si", 0.5, 0.8333, 0.4447], ["Si", 0.5, 0.3333, 0.4447], ["Si", 0.6667, 0.6667, 0.4447], ["Si", 0.8333, 0.0, 0.4447], ["Si", 0.6667, 0.1667, 0.4447], ["Si", 0.8333, 0.5, 0.4447], ["Si", 0.0, 0.8333, 0.4447], ["Si", 0.0, 0.3333, 0.4447], ["C", 1.0, 0.5, 0.4307], ["C", 0.1667, 0.8333, 0.4307], ["C", 0.0, 0.0, 0.4307], ["C", 0.1667, 0.3333, 0.4307], ["C", 0.3333, 0.6667, 0.4307], ["C", 0.3333, 0.1667, 0.4307], ["C", 0.5, 0.5, 0.4307], ["C", 0.6667, 0.8333, 0.4307], ["C", 0.5, 1.0, 0.4307], ["C", 0.6667, 0.3333, 0.4307], ["C", 0.8333, 0.6667, 0.4307], ["C", 0.8333, 0.1667, 0.4307], ["Si", 1.0, 0.5, 0.3883], ["Si", 0.1667, 0.8333, 0.3883], ["Si", 0.0, 0.0, 0.3883], ["Si", 0.1667, 0.3333, 0.3883], ["Si", 0.3333, 0.6667, 0.3883], ["Si", 0.3333, 0.1667, 0.3883], ["Si", 0.5, 0.5, 0.3883], ["Si", 0.6667, 0.8333, 0.3883], ["Si", 0.5, 1.0, 0.3883], ["Si", 0.6667, 0.3333, 0.3883], ["Si", 0.8333, 0.6667, 0.3883], ["Si", 0.8333, 0.1667, 0.3883], ["C", 0.1667, 0.6667, 0.3742], ["C", 0.3333, 0.0, 0.3742], ["C", 0.1667, 0.1667, 0.3742], ["C", 0.3333, 0.5, 0.3742], ["C", 0.5, 0.8333, 0.3742], ["C", 0.5, 0.3333, 0.3742], ["C", 0.6667, 0.6667, 0.3742], ["C", 0.8333, 0.0, 0.3742], ["C", 0.6667, 0.1667, 0.3742], ["C", 0.8333, 0.5, 0.3742], ["C", 0.0, 0.8333, 0.3742], ["C", 0.0, 0.3333, 0.3742], ["H", 0.1667, 0.6667, 0.3502], ["H", 0.3333, 0.0, 0.3502], ["H", 0.1667, 0.1667, 0.3502], ["H", 0.3333, 0.5, 0.3502], ["H", 0.5, 0.8333, 0.3502], ["H", 0.5, 0.3333, 0.3502], ["H", 0.6667, 0.6667, 0.3502], ["H", 0.8333, 0.0, 0.3502], ["H", 0.6667, 0.1667, 0.3502], ["H", 0.8333, 0.5, 0.3502], ["H", 0.0, 0.8333, 0.3502], ["H", 0.0, 0.3333, 0.3502], ["Si", 0.0011, 0.5036, 0.0018], ["Si", 0.1628, 0.8345, 0.0026], ["Si", 0.9969, 0.0005, 0.0011], ["Si", 0.166, 0.3355, 0.0002], ["Si", 0.3322, 0.6683, 0.9985], ["Si", 0.3319, 0.1673, 0.9989], ["Si", 0.5003, 0.5035, 0.9977], ["Si", 0.6661, 0.8371, 0.9974], ["Si", 0.5018, 0.0023, 0.9999], ["Si", 0.6718, 0.3359, 0.9982], ["Si", 0.8305, 0.6651, 0.9998], ["Si", 0.8301, 0.1647, 0.0008], ["C", 0.1668, 0.6685, 0.0148], ["C", 0.3336, 0.0021, 0.0137], ["C", 0.166, 0.1682, 0.0141], ["C", 0.3334, 0.5012, 0.013], ["C", 0.4997, 0.8345, 0.0134], ["C", 0.5022, 0.3352, 0.0113], ["C", 0.6649, 0.6686, 0.0131], ["C", 0.8315, 0.0006, 0.0141], ["C", 0.6663, 0.169, 0.014], ["C", 0.8331, 0.5005, 0.0144], ["C", 0.9964, 0.8341, 0.0149], ["C", 0.9989, 0.3339, 0.0139], ["Si", 0.167, 0.6668, 0.0567], ["Si", 0.3337, 0.0006, 0.0562], ["Si", 0.1666, 0.167, 0.0564], ["Si", 0.3339, 0.5005, 0.0558], ["Si", 0.5001, 0.8331, 0.0557], ["Si", 0.5009, 0.3339, 0.0553], ["Si", 0.6659, 0.6671, 0.0556], ["Si", 0.8324, 0.9996, 0.0563], ["Si", 0.6663, 0.1672, 0.0563], ["Si", 0.8328, 0.4998, 0.0564], ["Si", 0.9987, 0.8333, 0.0567], ["Si", 0.9998, 0.3331, 0.0565], ["C", 0.1667, 0.5, 0.0704], ["C", 0.3333, 0.8333, 0.0704], ["C", 0.1667, 1.0, 0.0704], ["C", 0.3333, 0.3333, 0.0704], ["C", 0.5, 0.6667, 0.0704], ["C", 0.5, 0.1667, 0.0704], ["C", 0.6667, 0.5, 0.0704], ["C", 0.8333, 0.8333, 0.0704], ["C", 0.6667, 1.0, 0.0704], ["C", 0.8333, 0.3333, 0.0704], ["C", 0.0, 0.6667, 0.0704], ["C", 0.0, 0.1667, 0.0704], ["Si", 0.1667, 0.5, 0.1128], ["Si", 0.3333, 0.8333, 0.1128], ["Si", 0.1667, 1.0, 0.1128], ["Si", 0.3333, 0.3333, 0.1128], ["Si", 0.5, 0.6667, 0.1128], ["Si", 0.5, 0.1667, 0.1128], ["Si", 0.6667, 0.5, 0.1128], ["Si", 0.8333, 0.8333, 0.1128], ["Si", 0.6667, 1.0, 0.1128], ["Si", 0.8333, 0.3333, 0.1128], ["Si", 0.0, 0.6667, 0.1128], ["Si", 0.0, 0.1667, 0.1128], ["C", 0.1667, 0.6667, 0.1269], ["C", 0.3333, 0.0, 0.1269], ["C", 0.1667, 0.1667, 0.1269], ["C", 0.3333, 0.5, 0.1269], ["C", 0.5, 0.8333, 0.1269], ["C", 0.5, 0.3333, 0.1269], ["C", 0.6667, 0.6667, 0.1269], ["C", 0.8333, 0.0, 0.1269], ["C", 0.6667, 0.1667, 0.1269], ["C", 0.8333, 0.5, 0.1269], ["C", 0.0, 0.8333, 0.1269], ["C", 0.0, 0.3333, 0.1269], ["Si", 0.1667, 0.6667, 0.1692], ["Si", 0.3333, 0.0, 0.1692], ["Si", 0.1667, 0.1667, 0.1692], ["Si", 0.3333, 0.5, 0.1692], ["Si", 0.5, 0.8333, 0.1692], ["Si", 0.5, 0.3333, 0.1692], ["Si", 0.6667, 0.6667, 0.1692], ["Si", 0.8333, 0.0, 0.1692], ["Si", 0.6667, 0.1667, 0.1692], ["Si", 0.8333, 0.5, 0.1692], ["Si", 0.0, 0.8333, 0.1692], ["Si", 0.0, 0.3333, 0.1692], ["C", 1.0, 0.5, 0.1832], ["C", 0.1667, 0.8333, 0.1832], ["C", 0.0, 0.0, 0.1832], ["C", 0.1667, 0.3333, 0.1832], ["C", 0.3333, 0.6667, 0.1832], ["C", 0.3333, 0.1667, 0.1832], ["C", 0.5, 0.5, 0.1832], ["C", 0.6667, 0.8333, 0.1832], ["C", 0.5, 1.0, 0.1832], ["C", 0.6667, 0.3333, 0.1832], ["C", 0.8333, 0.6667, 0.1832], ["C", 0.8333, 0.1667, 0.1832], ["Si", 1.0, 0.5, 0.2256], ["Si", 0.1667, 0.8333, 0.2256], ["Si", 0.0, 0.0, 0.2256], ["Si", 0.1667, 0.3333, 0.2256], ["Si", 0.3333, 0.6667, 0.2256], ["Si", 0.3333, 0.1667, 0.2256], ["Si", 0.5, 0.5, 0.2256], ["Si", 0.6667, 0.8333, 0.2256], ["Si", 0.5, 1.0, 0.2256], ["Si", 0.6667, 0.3333, 0.2256], ["Si", 0.8333, 0.6667, 0.2256], ["Si", 0.8333, 0.1667, 0.2256], ["C", 0.1667, 0.6667, 0.2397], ["C", 0.3333, 0.0, 0.2397], ["C", 0.1667, 0.1667, 0.2397], ["C", 0.3333, 0.5, 0.2397], ["C", 0.5, 0.8333, 0.2397], ["C", 0.5, 0.3333, 0.2397], ["C", 0.6667, 0.6667, 0.2397], ["C", 0.8333, 0.0, 0.2397], ["C", 0.6667, 0.1667, 0.2397], ["C", 0.8333, 0.5, 0.2397], ["C", 0.0, 0.8333, 0.2397], ["C", 0.0, 0.3333, 0.2397], ["H", 0.1667, 0.6667, 0.2637], ["H", 0.3333, 0.0, 0.2637], ["H", 0.1667, 0.1667, 0.2637], ["H", 0.3333, 0.5, 0.2637], ["H", 0.5, 0.8333, 0.2637], ["H", 0.5, 0.3333, 0.2637], ["H", 0.6667, 0.6667, 0.2637], ["H", 0.8333, 0.0, 0.2637], ["H", 0.6667, 0.1667, 0.2637], ["H", 0.8333, 0.5, 0.2637], ["H", 0.0, 0.8333, 0.2637], ["H", 0.0, 0.3333, 0.2637], ["Al", 0.1191, 0.8424, 0.8947], ["Sc", 0.0888, 0.8769, 0.7449], ["N", 0.267, 0.0402, 0.7645], ["N", 0.1983, 0.0057, 0.7041], ["Al", 0.8184, 0.8133, 0.9415], ["Sc", 0.2651, 0.0274, 0.8216], ["O", 0.7824, 0.2296, 0.7671], ["N", 0.8174, 0.7649, 0.8472], ["O", 0.2906, 0.9868, 0.9097], ["Al", 0.4531, 0.0727, 0.7721], ["N", 0.8464, 0.0803, 0.8128], ["Sc", 0.4985, 0.677, 0.9308], ["O", 0.4767, 0.1875, 0.8034], ["N", 0.9617, 0.3337, 0.9144], ["N", 0.9657, 0.8312, 0.9131], ["Sc", 0.8952, 0.3512, 0.8041], ["O", 0.3066, 0.3284, 0.8205], ["O", 0.9984, 0.4985, 0.9642], ["Sc", 0.693, 0.7043, 0.6824], ["O", 0.3255, 0.8046, 0.7092], ["Al", 0.4981, 0.3492, 0.672], ["O", 0.5019, 0.3222, 0.905], ["O", 0.1667, 0.1802, 0.9095], ["O", 0.8203, 0.1691, 0.9636], ["O", 0.7634, 0.9387, 0.7544], ["N", 0.7708, 0.4919, 0.7535], ["O", 0.1638, 0.8479, 0.8576], ["O", 0.3304, 0.6476, 0.6512], ["O", 0.931, 0.7994, 0.7775], ["Al", 0.3338, 0.1542, 0.7303], ["O", 0.1645, 0.3252, 0.6537], ["O", 0.8414, 0.6778, 0.6499], ["O", 0.997, 0.4853, 0.6502], ["N", 0.8803, 0.839, 0.7043], ["Al", 0.7946, 0.5852, 0.8447], ["N", 0.833, 0.6634, 0.9616], ["N", 0.1688, 0.8339, 0.6534], ["O", 0.4778, 0.8555, 0.9108], ["O", 0.6591, 0.4865, 0.6935], ["Sc", 0.331, 0.8537, 0.9414], ["O", 0.1437, 0.5818, 0.8579], ["O", 0.0243, 0.2642, 0.8619], ["Al", 0.7317, 0.0489, 0.7795], ["O", 0.3522, 0.6547, 0.76], ["N", 0.6784, 0.8511, 0.9589], ["Al", 0.9965, 0.1847, 0.8975], ["O", 0.1224, 0.693, 0.9164], ["Sc", 0.7522, 0.0788, 0.8543], ["Sc", 0.346, 0.508, 0.688], ["O", 0.3513, 0.1799, 0.6518], ["Sc", 0.9812, 0.3082, 0.6853], ["Al", 0.1239, 0.7012, 0.8326], ["Al", 0.1561, 0.163, 0.9495], ["O", 0.8014, 0.4924, 0.8802], ["O", 0.996, 0.1518, 0.7072], ["Al", 0.7164, 0.3061, 0.7413], ["O", 0.1594, 0.3249, 0.9626], ["O", 0.3102, 0.164, 0.9626], ["O", 0.8401, 0.3705, 0.7084], ["O", 0.481, 0.4559, 0.7765], ["Sc", 0.6802, 0.0128, 0.929], ["N", 0.3985, 0.6559, 0.8264], ["O", 0.5049, 0.5118, 0.9606], ["Al", 0.311, 0.5879, 0.8616], ["Sc", 0.8819, 0.8937, 0.8112], ["N", 0.8294, 0.1687, 0.6533], ["Sc", 0.0861, 0.2204, 0.8231], ["Sc", 0.6451, 0.4959, 0.9308], ["N", 0.1621, 0.5053, 0.7057], ["N", 0.071, 0.6659, 0.7527], ["Sc", 0.3218, 0.507, 0.7934], ["O", 0.6362, 0.3268, 0.6494], ["N", 0.3712, 0.3168, 0.7058], ["Al", 0.4777, 0.3545, 0.8085], ["Al", 0.9151, 0.6275, 0.78], ["O", 0.9981, 0.0073, 0.9637], ["Sc", 0.1679, 0.65, 0.6747], ["Al", 0.8456, 0.9796, 0.7185], ["Al", 0.8582, 0.3354, 0.9472], ["O", 0.983, 0.6554, 0.6937], ["O", 0.5377, 0.9531, 0.8422], ["Al", 0.0105, 0.8348, 0.6762], ["O", 0.6776, 0.9687, 0.7038], ["N", 0.3226, 0.6664, 0.9603], ["Al", 0.0026, 0.7192, 0.9419], ["O", 0.5128, 0.9961, 0.6514], ["O", 0.7021, 0.3464, 0.9605], ["Sc", 0.9496, 0.4221, 0.8737], ["O", 0.4929, 0.4931, 0.6508], ["O", 0.6195, 0.4396, 0.8346], ["N", 0.8254, 0.0056, 0.8952], ["N", 0.9358, 0.5751, 0.8184], ["Sc", 0.1608, 0.153, 0.6817], ["O", 0.3182, 0.5497, 0.8996], ["O", 0.6301, 0.132, 0.8912], ["Sc", 0.565, 0.4919, 0.7357], ["Al", 0.8167, 0.8193, 0.8857], ["Sc", 0.8167, 0.4842, 0.6699], ["Al", 0.6758, 0.0018, 0.6661], ["Sc", 0.6127, 0.3006, 0.868], ["O", 0.2681, 0.8332, 0.8101], ["Al", 0.3315, 0.1692, 0.8987], ["O", 0.7897, 0.2843, 0.8441], ["O", 0.6671, 0.8405, 0.65], ["Sc", 0.3381, 0.965, 0.6806], ["Sc", 0.166, 0.5082, 0.9327], ["Sc", 0.5321, 0.8208, 0.7372], ["O", 0.153, 0.8289, 0.9659], ["Al", 0.9268, 0.5529, 0.7271], ["O", 0.5257, 0.1881, 0.7367], ["O", 0.3852, 0.1362, 0.8619], ["N", 0.5286, 0.6432, 0.7132], ["O", 0.0862, 0.0325, 0.8227], ["Al", 0.2192, 0.6478, 0.7364], ["N", 0.6732, 0.6814, 0.9115], ["O", 0.095, 0.389, 0.799], ["N", 0.5304, 0.9513, 0.777], ["Al", 0.4378, 0.8346, 0.8112], ["O", 0.5053, 0.005, 0.9631], ["O", 0.0228, 0.9898, 0.6511], ["Sc", 0.4421, 0.9736, 0.8781]]}, "definitions": "The barrier for holes is the channel's valence edge less the insulator's, and that for electrons is the insulator's conduction edge less the channel's. By our own rule, the glass's valence edge passes over one filled level for every 20 anions, which in oxides usually puts it 0.2 to 0.7 eV under the highest, and with nitrogen can put it further. Its conduction edge passes over up to as many empty levels that are spread over fewer than ten atoms.", "run_times": ["r²SCAN and HSE06 on the channel's crystal (8 atoms): 8 s on 16 vCPUs (Intel Xeon).", "melt, quench and vibrations of the glass with PET-MAD, 6 runs (120 atoms): 1,239 to 2,184 s each on 4 vCPUs (AMD EPYC, Intel Xeon).", "r²SCAN relaxation of the glass in the DFT code, 6 runs (120 atoms): 134 to 387 s each on 16 vCPUs (AMD EPYC).", "levels of the glass in the DFT code, once with HSE06 and twice with dielectric-dependent PBE0, 6 runs (120 atoms): 192 to 407 s each on 16 vCPUs (AMD EPYC).", "melt and quench of the insulator on the channel with PET-MAD, 10 runs (289 atoms): 749 to 1,303 s each on 16 vCPUs (AMD EPYC, Intel Xeon).", "r²SCAN relaxation of the stack in the DFT code, 10 runs (385 atoms): 165 to 836 s each on 16 vCPUs (AMD EPYC, Intel Xeon)."]}